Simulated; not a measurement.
{"formula": "MgZn3Se4", "space_group": "I-42m", "property": "Pockels effect", "method": {"name": "r²SCAN perturbation theory for χ⁽²⁾, the Raman tensors, the Born charges and the vibrations at Γ, in a clamped cell at 0 K and at low optical frequency", "program": "The DFT code, with our own scripts for combining those by Veithen, Gonze and Ghosez's formula", "known_error": "In our tests on ten bulk crystals with gaps over 1.5 eV in r²SCAN, a main entry was typically 16% from the measured one and 0.6 to 1.3 times it, but three or four times off against films of AlN and GaN, and other entries were rougher."}, "notes": ["r is in Voigt's notation, with x, y and z along a, b and c. Symmetry gives the entries that aren't listed, and all change sign in the inverted crystal.", "Each largest value is over all polarisations of the light and directions of the field. The field's sense, which isn't given, is the one that makes r positive, and its parts' signs follow that.", "A field E changes the refractive index n by −n³rE/2.", "The remaining notes are on the crystal's structure and ground state.", "The gap in r²SCAN is typically 20 to 30% too narrow, by our tests."], "values": {"largest_r_pm_per_V": 2.29, "largest_n3r_pm_per_V": 31.7, "largest_n3r_over_the_permittivity_along_the_field_pm_per_V": 3.64, "of_the_largest_r": {"light_polarised": "at θ = 55° from z and φ = 45° from x", "field": "at θ = 53° from z and φ = 45° from x", "electrons_part_pm_per_V": 2.19, "ions_part_pm_per_V": 0.1, "clamped_permittivity_along_the_field": 8.72, "vibrations_that_give_most": [{"frequency_cm-1": 288, "part_pm_per_V": -0.05, "kinetic_energy": "82% on Mg and 18% on Se"}, {"frequency_cm-1": 198, "part_pm_per_V": 0.04, "kinetic_energy": "76% on Zn and 24% on Se"}, {"frequency_cm-1": 98, "part_pm_per_V": 0.04, "kinetic_energy": "50% on Se and 44% on Zn"}]}, "r_pm_per_V": {"r63": 2.02, "r41": 1.97}, "electrons_parts_pm_per_V": {"r63": 1.9, "r41": 1.9}, "ions_parts_pm_per_V": {"r63": 0.12, "r41": 0.07}, "refractive_indices_for_light_polarised": {"across c": 2.401, "along c": 2.398}}, "structure": {"cell": {"a": 5.739, "c": 11.464}, "sites": [["Mg", "2a", 0, 0, 0], ["Zn", "2b", 0, 0, 0.5], ["Zn", "4d", 0, 0.5, 0.25], ["Se", "8i", 0.2422, 0.2422, 0.3718]], "relaxed_in": "r²SCAN", "starting_structure": "a calculated one from the Alexandria database"}, "ground_state": {"method": "r²SCAN", "program": "dft", "energy_above_hull_meV_per_atom": 11, "magnetic_order": "none"}, "notes_on_the_results": {"notes": ["The electrons' response keeps r²SCAN's own gap, which is about 2.2 eV on its k-mesh, though a mesh can miss the band edges. The cell is clamped, as above its acoustic resonances, so the part that a piezoelectric strain adds is left out.", "The product n³r is largest for about the same light and field as r.", "The ratio of n³r to the clamped permittivity along the field is largest for about the same light and field as r."]}, "run_times": {"this_property": ["r²SCAN DFPT Raman tensors and χ⁽²⁾ with their ground state (8 atoms, 4×4×4 k-mesh, 7×7×7 k-mesh for the density and further k-points of its own for the field's response): 97 s on 16 vCPUs (AMD EPYC).", "r²SCAN DFPT Γ-point phonons, permittivity and Born charges with their ground state (8 atoms, 75 k-points, 75-point k-mesh for the density and further k-points of its own for the field's response): 2.3 min on 4 vCPUs (Intel Xeon Platinum 8488C).", "Together these used 35 vCPU-minutes."]}}